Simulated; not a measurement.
{"property": "migration barrier, by several methods", "host": "ZnO", "host_structure": "wurtzite", "defect": "interstitial Ga", "charge": 3, "unpaired_electrons": 0, "definition": "The highest point of the lowest path that was found on which the guest can travel without end in at least one direction, counted from the defect's lowest form (a form is a relaxed local minimum), at a fixed charge and spin. As for diffusion in equilibrium, the path needn't pass through that form, though a guest that starts there has to get out of it first. The guest may take a host atom's site while that atom stays beside it (within 3.3 Å for the lowest form, unless the path has a lower one, and about 4.7 Å on the way, or 0.3 Å more in the larger cell). It leaves out the energy to form the defect, and any trapping at others. That path is r²SCAN's, for travel within the (0 0 1) plane. A rough first look in r²SCAN tried the charges +3 and +1, and set aside +1, for which it had no lowest form that held its carriers. This one was taken as the only one left. It needn't be the stable one at a given Fermi level.", "in_every_method": "The structures are r²SCAN's, in fixed supercells on the host's r²SCAN lattice, and the other methods' values are at those. A method shares the doubts of those that it builds on. There is no zero-point, thermal or spin–orbit term, and the two functionals have no added dispersion term. The values are for supercells with no spin polarisation, and a state with opposite moments on two parts of the defect can be lower. A charged cell has a uniform background, and no correction, which would nearly cancel in a barrier.", "check_against_measurements": "The only measured barriers of interstitials in oxides were of H, Li and He in TiO₂, SnO₂ and In₂O₃. The methods agreed far better with each other than with those. The search can miss a lower form or path, which no later method would mend, and a measured barrier can include trapping or be along a harder direction.", "methods": [{"method": "r²SCAN", "program": "dft", "how": "Plane-wave PAW DFT, on the host's r²SCAN lattice, with the supercell fixed and all atoms free. Forms were relaxed from many starts and joined by climbing-image elastic bands, in r²SCAN at 420 eV, in 96 sites with one mean-value k-point. The search then went on from its low forms and hops in 300 sites with one mean-value k-point. In all it took 136 relaxations and 115 bands in r²SCAN. r²SCAN's barrier is from single points on the deciding structures, at 520 eV with 2×2×2 k-points. Those runs were made earlier, and aren't among the times below.", "known_error": "It missed 5 measured barriers in oxides by 0.42 eV on average (at worst 1.16 too low).", "doubts": ["Some of these results are doubtful; see the notes after them."], "barrier_eV": 1.34, "notes_on_the_results": {"doubts": ["In r²SCAN a form with the displaced host atom further from the guest, or the host further rearranged, lies up to 0.3 eV below the lowest compact form. It isn't the zero here, so the barrier may be too low by that much, or the defect may break up before it travels."]}}, {"method": "HSE06", "program": "dft", "how": "r²SCAN's value, plus the change from r²SCAN to HSE06 in self-consistent single points, in 96 sites at 520 eV with one mean-value k-point.", "known_error": "It missed 5 measured barriers in oxides by 0.44 eV on average (at worst 1.17 too low).", "barrier_eV": 1.4}, {"method": "RPA+ on r²SCAN's orbitals", "program": "dft", "how": "r²SCAN's value, plus the change from r²SCAN to exact exchange with random-phase correlation and a local short-range correction, evaluated once on r²SCAN's orbitals. That is for the whole cell of 96 sites at 500 eV, without the cores' correlation, at the one k-point (½, ½, 0).", "known_error": "It missed 5 measured barriers in oxides by 0.47 eV on average (at worst 1.16 too low). Another k-point moved its change by up to 0.24 eV in a test with a small gap, and by 0.03 or less in four others.", "barrier_eV": 1.49, "each_run_with_its_scf": ["29.7 minutes on 32 vCPUs, with 30 GiB", "33.2 minutes on 32 vCPUs, with 29 GiB"]}, {"method": "RPA+ on HSE06's orbitals", "program": "dft", "how": "HSE06's value, plus the change from HSE06 to exact exchange with random-phase correlation and a local short-range correction, evaluated once on HSE06's orbitals. That is for the whole cell of 96 sites at 500 eV, without the cores' correlation, at the one k-point (½, ½, 0).", "known_error": "It missed 5 measured barriers in oxides by 0.47 eV on average (at worst 1.16 too low). Other k-points moved its change by up to 0.05 eV in five hops in Si and Ge.", "barrier_eV": 1.49, "each_run_with_its_scf": ["41.6 minutes on 32 vCPUs, with 38 GiB", "38.9 minutes on 32 vCPUs, with 38 GiB"]}, {"method": "CCSD(T) embedded in RPA+", "program": "dft", "how": "The value in RPA+ on HSE06's orbitals, plus the change when coupled cluster with singles, doubles and perturbative triples replaces it for 76 electrons on and around 1 Ga, 1 Zn and 7 O, in the same cell and at the same k-point. It keeps about 8 to 11 virtual natural orbitals for each occupied one, with an MP2 correction for more. The rest of the crystal stays in RPA+.", "known_error": "It missed 5 measured barriers in oxides by 0.46 eV on average (at worst 1.13 too low). A larger region or more virtual orbitals moved it by up to 0.03 eV in five simple closed-shell hops.", "barrier_eV": 1.49, "each_run_with_its_scf_and_rpa": ["154.9 minutes on 60 vCPUs, with 53 GiB", "117.8 minutes on 60 vCPUs, with 53 GiB"]}], "warnings_in_those_runs": {"correlation_precision": "With these settings, the correlated method runs partly below double precision."}, "structures": {"about": "r²SCAN's places in the smaller cell, in Å, of the atoms near the change, at the minimum and then at the saddle, where like atoms are paired by nearness. The saddle needn't lie beside the minimum, so the arrows needn't show a single hop, and an atom's periodic image may be nearer to the guest than the place that is shown. A star marks CCSD(T)'s region.", "unit_cell_ang": [[3.235, 0.0, 0.0], [-1.618, 2.802, 0.0], [0.0, 0.0, 5.211]], "supercell_ang": [[0.0, 0.0, 10.422], [0.0, 11.207, 0.0], [-9.705, -5.603, 0.0]], "atoms": ["Ga* 0.00 0.00 0.00 → -0.74 -0.62 0.50", "Zn* -0.42 1.87 -1.95 → -0.11 1.30 -1.51", "O* 0.00 0.06 1.85 → -0.07 0.02 2.06", "O* -0.02 -1.69 -0.74 → -0.09 -1.81 -0.72", "O* -1.49 1.01 -0.56 → -1.58 0.79 -0.40", "O* 1.42 0.99 -0.80 → 1.69 1.11 -0.95", "O* -0.04 0.23 -3.33 → 0.00 0.22 -3.25", "O* -1.54 2.84 -3.37 → -1.62 2.89 -3.40", "O* -0.07 3.68 -0.90 → -0.07 3.54 -0.84", "O -1.61 -2.73 1.77 → -1.53 -2.45 1.64", "Zn 0.09 4.08 -2.94 → 0.01 3.85 -2.84", "Zn -1.86 0.91 -3.72 → -1.81 1.00 -3.49", "Zn 1.79 0.98 -2.88 → 1.94 1.09 -2.96", "O 1.57 2.87 -3.36 → 1.62 2.92 -3.46", "Zn -1.74 2.99 0.07 → -1.75 2.88 0.02", "Zn -1.66 -2.75 -0.18 → -1.75 -2.98 -0.30", "Zn -0.01 -1.88 2.48 → 0.10 -1.95 2.73", "Zn 1.64 2.93 -0.12 → 1.72 2.91 -0.12", "Zn -3.26 0.09 -0.17 → -3.45 0.02 -0.13", "O -3.23 0.08 1.82 → -3.23 0.09 1.85", "Zn -1.66 1.00 2.52 → -1.73 1.08 2.66", "O -3.24 -1.77 -0.81 → -3.25 -1.82 -0.78", "Zn 1.66 1.04 2.48 → 1.63 1.03 2.44", "Zn 1.62 -2.76 -0.18 → 1.58 -2.79 -0.16", "Zn 3.23 0.07 -0.18 → 3.17 0.04 -0.20", "Zn -0.03 -1.71 -2.77 → -0.02 -1.73 -2.75"]}, "run_times": ["r²SCAN single point, in the DFT code, 2 runs (97 atoms): 14 s each on 16 vCPUs (AMD EPYC).", "HSE06 single point, in the DFT code, 2 runs (97 atoms): 62 to 63 s each on 16 vCPUs (AMD EPYC).", "RPA+ single point on r²SCAN's orbitals, in the DFT code, 2 runs (97 atoms): 1,784 to 1,993 s each on 32 vCPUs (AMD EPYC).", "RPA+ single point on HSE06's orbitals, in the DFT code, 2 runs (97 atoms): 2,335 to 2,498 s each on 32 vCPUs (AMD EPYC).", "CCSD(T) within RPA+ single point on HSE06's orbitals, in the DFT code, 2 runs (97 atoms): 7,072 to 9,298 s each on 60 vCPUs (Intel Xeon)."]}